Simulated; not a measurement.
{"formula": "La5GaSe8", "space_group": "I-4", "property": "Pockels effect", "method": {"name": "r²SCAN perturbation theory for χ⁽²⁾, the Raman tensors and the Born charges, and r²SCAN+rVV10 finite displacements for the vibrations at Γ, in a clamped cell at 0 K and at low optical frequency", "program": "The DFT code, with our own scripts for combining those by Veithen, Gonze and Ghosez's formula", "known_error": "In our tests on three crystals whose gaps in r²SCAN are under 1.5 eV, CdSe's r was 0.9 times the measured one, GaAs's 1.4 times, and CuCl's had the wrong sign."}, "notes": ["r is in Voigt's notation, with x, y and z along a, b and c. Symmetry gives the entries that aren't listed, and all change sign in the inverted crystal.", "Each largest value is over all polarisations of the light and directions of the field. The field's sense, which isn't given, is the one that makes r positive, and its parts' signs follow that.", "A field E changes the refractive index n by −n³rE/2.", "The remaining notes are on the crystal's structure and ground state.", "The gap in r²SCAN+rVV10 is typically 20 to 30% too narrow, by our tests."], "values": {"largest_r_pm_per_V": 1.41, "largest_n3r_pm_per_V": 38.9, "largest_n3r_over_the_permittivity_along_the_field_pm_per_V": 1.52, "of_the_largest_r": {"light_polarised": "at θ = 90° from z and φ = −26° from x", "field": "along c", "electrons_part_pm_per_V": 0.32, "ions_part_pm_per_V": 1.09, "clamped_permittivity_along_the_field": 25.6, "vibrations_that_give_most": [{"frequency_cm-1": 45, "part_pm_per_V": 0.96, "kinetic_energy": "83% on Ga and 12% on La"}, {"frequency_cm-1": 138, "part_pm_per_V": 0.21, "kinetic_energy": "88% on Se and 12% on La"}]}, "r_pm_per_V": {"r63": -1.11, "r13": 0.87, "r41": -0.41, "r51": 0.05}, "electrons_parts_pm_per_V": {"r63": -0.5, "r13": -0.11, "r41": -0.52, "r51": -0.11}, "ions_parts_pm_per_V": {"r63": -0.61, "r13": 0.98, "r41": 0.11, "r51": 0.16}, "refractive_indices_for_light_polarised": {"across c": 3.022, "along c": 2.97}}, "structure": {"cell": {"a": 9.078, "c": 9.039}, "sites": [["La", "2a", 0, 0, 0], ["La", "8g", 0.1309, 0.2482, 0.6206], ["Ga", "2c", 0, 0.5, 0.25], ["Se", "8g", 0.0747, 0.1718, 0.2983], ["Se", "8g", 0.0754, 0.321, 0.9409]], "relaxed_in": "r²SCAN+rVV10", "starting_structure": "a calculated one from the Alexandria database"}, "ground_state": {"method": "r²SCAN+rVV10", "program": "dft", "energy_above_hull_meV_per_atom": 37, "magnetic_order": "none"}, "notes_on_the_results": {"notes": ["The electrons' response keeps r²SCAN's own gap, which is about 1.5 eV on its k-mesh, though a mesh can miss the band edges. The cell is clamped, as above its acoustic resonances, so the part that a piezoelectric strain adds is left out.", "The product n³r is largest for about the same light and field as r.", "The ratio of n³r to the clamped permittivity along the field is largest for about the same light and field as r."]}, "run_times": {"this_property": ["r²SCAN DFPT Raman tensors and χ⁽²⁾ with their ground state (14 atoms, 3×3×3 k-mesh, 5×5×5 k-mesh for the density and further k-points of its own for the field's response): 11 min on 16 vCPUs (Intel Xeon).", "r²SCAN+rVV10 finite-difference Γ-point phonons with their ground state (14 atoms, 45 k-points): 86 s on 16 vCPUs (AMD EPYC).", "r²SCAN DFPT permittivity and Born charges with their ground state (14 atoms, 45 k-points, further k-points of its own for the field's response): 50 s on 16 vCPUs (Intel Xeon).", "Together these used 3.6 vCPU-hours."]}}